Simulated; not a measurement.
{"formula": "InGa3N4", "space_group": "P3m1", "property": "piezoelectric response", "method": {"name": "r²SCAN, from the Berry phases and stresses of strained cells, the Born charges and the vibrations at Γ, at 0 K", "program": "dft", "known_error": "In our tests of r²SCAN on three crystals like wurtzite, d₃₃ was 2 to 20% from the measured one, and a soft crystal's coefficients, or those whose electrons' and atoms' parts largely cancel, can be much further off."}, "notes": ["The coefficients are the independent ones of one domain, in Voigt's notation, with x along a and y in the plane of a and b. e is for a held strain, and d for a free crystal."], "structure": {"cell": {"a": 3.267, "c": 10.718}, "sites": [["In", "1a", 0, 0, 0], ["Ga", "1a", 0, 0, 0.4997], ["Ga", "1b", "1/3", "2/3", 0.2605], ["Ga", "1b", "1/3", "2/3", 0.7387], ["N", "1a", 0, 0, 0.2031], ["N", "1a", 0, 0, 0.6814], ["N", "1b", "1/3", "2/3", 0.4422], ["N", "1b", "1/3", "2/3", 0.9181]], "relaxed_in": "r²SCAN", "starting_structure": "a calculated one from the Alexandria database"}, "values": {"largest_longitudinal_e_C_per_m2": 0.74, "largest_longitudinal_d_pC_per_N": 3.1, "largest_shear_d_pC_per_N": 5.8, "size_of_hydrostatic_d_pC_per_N": 0.3, "largest_longitudinal_g_mV_m_per_N": 31.4, "largest_thickness_coupling_k2_percent": 1.5, "largest_shear_thickness_coupling_k2_percent": 2.8, "largest_clamped_film_e31f_C_per_m2": 0.68, "largest_harvesting_figure_GPa": 4.7, "e_C_per_m2": {"e15": -0.39, "e22": 0.24, "e31": -0.38, "e33": 0.74}, "d_pC_per_N": {"d15": -5.2, "d22": 1.3, "d31": -1.5, "d33": 2.8}, "elastic_constants_GPa": {"C11": 304, "C12": 117, "C13": 96.3, "C33": 365, "C44": 74.4, "C14": -0.7}}, "ground_state": {"method": "r²SCAN", "program": "dft", "energy_above_hull_meV_per_atom": 64, "magnetic_order": "none"}, "notes_on_the_results": {"notes": ["The longitudinal e is largest in size along c, at +0.74 C/m². Of that, −0.87 comes from the electrons with the atoms held, and +1.61 from the atoms' shifts, to which the vibration at 522 cm⁻¹ (85% N and 13% Ga, by kinetic energy) gives +1.48.", "A plate's most nearly longitudinal thickness vibration has a coupling k² of up to 1.5%, with the plate's normal along c. Along it, the static permittivity with the cell held is 11.2, and the stiffness against stretching is 365 GPa. A shear thickness vibration's k² is up to 2.8%, with the normal along (x, y, z) = (0.00, −0.57, 0.82). Its motion is along (x, y, z) = (0.00, 0.90, 0.43), with an e of 0.55 C/m² in size and a stiffness at zero field of 109 GPa. The static permittivity along that normal is 11.1.", "In a film that its substrate holds in the plane, the transverse coefficient e₃₁,f, which is the charge on its faces for a stretch in the plane, is up to 0.68 C/m² in size, with the film's normal along (x, y, z) = (0.64, 0.64, 0.41). With that normal, e₃₁,f is +0.68 C/m² for a stretch along (x, y, z) = (−0.22, −0.37, 0.90), against +0.18 for one across that. Of the +0.68, −0.82 comes from the electrons with the atoms held, and +1.50 from the atoms' shifts. The harvesting figure e₃₁,f²/ε is up to 4.7 GPa, with the normal along (x, y, z) = (0.64, 0.64, 0.41), where the film's relative permittivity is 11.0.", "In size, the largest longitudinal d is 3.1 pC/N, along (x, y, z) = (0.00, −0.90, 0.43). The largest voltage coefficient g of a plate with electrodes on its faces, which is d over the free crystal's permittivity, both along its normal, is 31.4 mV m/N, along (x, y, z) = (0.00, −0.91, 0.42). The largest shear coefficient of any cut is 5.8 pC/N in size, with the field along a, and the shear in a plane that contains the field. The hydrostatic coefficient, which is the polarisation that an equal pressure on all sides gives, is 0.3 pC/N in size. For a field along the polar axis, in whichever sense gives the larger result, the least of the three principal strain coefficients is −1.5 pC/N.", "The remaining notes are on the crystal's structure and ground state.", "At its size, the gap in r²SCAN is typically 20 to 40% too narrow, by our tests, and can be under half the real one."]}, "run_times": {"this_property": ["r²SCAN DFPT Γ-point phonons, permittivity and Born charges with their ground state (8 atoms, 225 k-points, 972-point k-mesh for the density and further k-points of its own for the field's response): 68 s on 16 vCPUs (AMD EPYC).", "r²SCAN single point with Berry-phase polarisation, 5 runs (8 atoms, 300 k-points): 21 to 39 s each on 4 vCPUs (AMD EPYC), summing to 2.8 min.", "Together these used 29 vCPU-minutes."]}}